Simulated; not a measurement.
{"formula": "USnTe", "space_group": "P4/nmm", "property": "band gap", "method": {"name": "HSE06, without phonons or spin–orbit coupling", "program": "dft", "known_error": "In our tests HSE06 left no gap in two magnets that are measured to have one of about 1 eV or more."}, "notes": ["The calculation keeps the crystal's symmetry, so it could miss a gap that needs orbitals or charges to order, or atoms to pair.", "The remaining notes are on the crystal's structure and ground state.", "A partly filled 5f shell has several states in r²SCAN, and a calculation can end in one that is up to 0.1 eV per atom above the lowest, with another gap and another ranking of the magnetic orders. In our tests, r²SCAN's volumes for metals with moments on uranium ran from 4% too small to 7% too large.", "DFT can miss strong correlation in the 5f bands of uranium, so the real states at the Fermi level may be quite different.", "r²SCAN+rVV10 can give a metal moments that are too large, or that the real one lacks, and can choose the wrong order."], "caution": "Some of these results are doubtful; see the notes after them.", "values": {"band_gap_eV": 0.0}, "structure": {"origin_choice": 2, "cell": {"a": 4.267, "c": 9.326}, "sites": [["U", "2c", 0.25, 0.25, 0.2755], ["Sn", "2a", 0.75, 0.25, 0], ["Te", "2c", 0.25, 0.25, 0.6284]], "relaxed_in": "r²SCAN+rVV10", "starting_structure": "a measured one from the Crystallography Open Database"}, "ground_state": {"method": "r²SCAN+rVV10", "program": "dft", "energy_above_hull_meV_per_atom": 0, "band_gap_eV": 0.0, "band_gap_with_spin_orbit_eV": 0.0, "magnetic_order": "antiferromagnetic"}, "notes_on_the_results": {"notes": ["HSE06's state is the lower of two that were found with the d or f orbitals filled differently, by 7 meV per atom.", "The remaining notes are on the crystal's structure and ground state.", "The ground state's moments on uranium are the spins alone, without the orbital moments that spin–orbit coupling brings. The real moments on uranium, and their order, may be quite different, and in many such metals they vanish."]}, "run_times": {"this_property": ["HSE06 single point with band energies (12 atoms, 50 k-points, bands at 11 k-points, spin-polarised): 9.4 min on 16 vCPUs (AMD EPYC).", "HSE06 single point with band energies (12 atoms, 50 k-points, bands at 11 k-points, spin-polarised): 6.3 min on 32 vCPUs (AMD EPYC).", "PBEsol+U single point, 3 runs (12 atoms, 16 k-points, spin-polarised): 17 to 57 s each on 4 vCPUs (AMD EPYC), summing to 91 s.", "PBEsol+U search for the lowest filling of the orbitals (12 atoms, 16 k-points, spin-polarised, light settings): 2.1 min on 4 vCPUs (AMD EPYC).", "Together these used 6.1 vCPU-hours."]}}